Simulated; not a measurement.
{"subject": "Diffusion of one Cu adatom on Mo(110) with Bi in a quarter of its top layer", "series": ["Adatoms on Mo(110) with Bi in a quarter of its top layer, in which the adatom changes", "Cu adatoms on Mo(110), with a solute in a quarter of its top layer, in which the solute changes"], "substrate": "The cell has Bi₄Mo₆₀ and one adatom, in 10.89 × 10.89 Å at 109°, and is 22.2 Å high. It was cut from the bcc crystal (a = 3.143 Å in r²SCAN+rVV10), with close-packed rows along x, and its lowest 32 atoms are held. The added element's arrangement is a chosen model, p(2×2), and wasn't compared with others, such as mixed, clustered or misfitted ones. The clean slab was relaxed in each semilocal method, also from one random shake, which found nothing lower by over 0.02 eV. No other reconstruction was tried, whatever the real face does.", "method": {"r²SCAN+rVV10": "Plane-wave PAW in the DFT code, with a cutoff of 450 eV (the middle of a smooth one), 3 × 3 k-points centred on Γ, Gaussian smearing of 0.15 eV extrapolated to zero, and a dipole correction. Sites and saddles were run without spin, unless a test of each found a lower magnetic state. Each site and saddle is converged to 0.03 eV/Å on DFT's own forces, and each saddle's DFT curvature along its path is negative or nearly zero, unless a doubt says otherwise. Forces had an SCF tolerance of 1e-6 eV an atom, which is looser than the default. Each energy had the default, and the program's search for lower electronic states.", "PBEsol": "Converged in the same way at its own lattice constant (-0.4%), with a cutoff of 420 eV. Its points began at r²SCAN+rVV10's, and it had no search of its own for other sites or paths.", "RPBE": "Converged in the same way at its own lattice constant (+1.0%), with a cutoff of 420 eV. Its points began at r²SCAN+rVV10's, and it had no search of its own for other sites or paths.", "search": "The learned potential PET-MAD-S v1.6.0, corrected to this case's 40 r²SCAN+rVV10 points, proposed the structures. From 14 unlike places it found 2 sites and traced 5 paths between sites, and 2 exchanges with one surface atom, of which DFT followed the lowest if it came within about 0.6 eV of the hops. Every energy here is DFT's, but which sites a saddle joins, and the stability of each point in other directions, rest on that corrected potential.", "left_out": "The energies have no zero-point or thermal part, and no spin–orbit coupling. The cell is neutral, and the surface has no defects but those named."}, "known_errors": ["No measurement on a strained, capped, alloyed or partly covered metal was compared. Against 87 measured barriers on flat faces, mostly of metals, r²SCAN+rVV10's median error is 26% (0.08 eV), more often too high than too low, which misses our mark of 20%. Between cases that share an adatom or a substrate and differ by over 0.1 eV, it has the right order in 169 of 186 pairs, with a mean error of 47% of the mean difference. The measurements have errors too, and those of different laboratories sometimes differ severalfold. On the 67 that all three have, the median errors are 25% in r²SCAN+rVV10, 26% in PBEsol and 19% in RPBE.", "Against 26 measured adsorption energies of metal atoms, nearly all on metals, r²SCAN+rVV10's median error is 26% (0.53 eV; always guessing the measured median gives 15%), and it binds too strongly in 21. That misses our mark of 10%.", "A harder search from other starts, begun on another potential, was made for 24 random cases of this sort. It changed none of 31 barriers by over 0.03 eV, and 2 more had a value in only one of the searches. Rearranged structures are only met by chance, and it met one over 0.1 eV below the usual search's lowest in 1 of those cases. In one its lowest site was 1.6 eV (20%) higher.", "In 15 random cases on flat metals, two more layers with a finer k-mesh and more vacuum changed barriers by a mean of 0.01 eV (2% of their mean size) and at most 0.03 eV, and adsorption energies by a mean of 0.04 eV (1% or less of their mean size) and at most 0.14 eV. In 1 case the larger cell gave no barrier. In one more the two cells' lowest sites were unlike structures, 2.8 eV apart.", "In 11 random cases on flat metals, a wider cell changed barriers by a mean of 0.01 eV (3% of their mean size) and at most 0.07 eV, and adsorption energies by a mean of 0.04 eV (1% of their mean size) and at most 0.11 eV. In one more the two cells' lowest sites were unlike structures, 1.1 eV apart."], "meanings": "An adsorption energy is from the clean slab and the free atom, and is negative where the atom binds. A barrier for hopping is the highest saddle on the lowest route that was found from the adatom's lowest site to a copy of it, less that site's energy. A structure counts as rearranged, and not as a site, if an atom of the slab has left its place, or if the adatom lies over 2 Å below where it would touch the slab from above (by covalent radii). In an exchange the adatom takes a surface atom's place, and that atom becomes the adatom. Its barrier also counts from the lowest site.", "energies_eV": {"barrier for hopping, in the easiest direction": {"r²SCAN+rVV10": 0.773, "PBEsol": 0.753, "RPBE": 0.612}, "barrier for exchange with a surface atom": {"r²SCAN+rVV10": 1.194, "PBEsol": 1.3, "RPBE": 1.111}, "adsorption energy": {"r²SCAN+rVV10": -3.235, "PBEsol": -3.262, "RPBE": -2.437}}, "agreement_between_methods": ["The barrier for hopping spans 0.161 eV among these 3 methods, or 23% of their mean size.", "The adsorption energy spans 0.825 eV among these 3 methods, or 28% of their mean size.", "Of the easiest hop and exchange, the easiest hop is lower in r²SCAN+rVV10, PBEsol and RPBE.", "They agree on the sign of each energy that more than one of them gives."], "rates_per_second": {"about": "At 25, 100, 250 and 400 °C, for crossing one copy of that saddle from the site that its barrier counts from, by transition-state theory with no tunnelling or recrossing. Every method takes r²SCAN+rVV10's prefactors, which treat the adatom alone, on a held slab, as a quantum harmonic oscillator. The prefactors haven't been checked against measurements, and an error of 0.1 eV in a barrier changes a rate 49-fold at 25 °C and 5.6-fold at 400 °C.", "hopping, in the easiest direction": {"prefactor": "9.0e12, 9.0e12, 8.9e12, 8.9e12 (from vibrations of 2.9, 3.0 and 5.1 THz at the site, and 0.9 and 5.4 THz across the saddle)", "r²SCAN+rVV10": "7.7e-1, 3.3e2, 3.2e5, 1.5e7", "PBEsol": "1.7e0, 6.1e2, 5.0e5, 2.1e7", "RPBE": "4.1e2, 4.9e4, 1.1e7, 2.3e8", "fastest_over_slowest": "5.3e2, 1.5e2, 36, 16"}, "exchange with a surface atom": {"prefactor": "9.0e12, 9.0e12, 8.9e12, 8.9e12 (assumed to be that for hopping in the easiest direction, so these rates may be tenfold off or more)", "r²SCAN+rVV10": "5.9e-8, 6.7e-4, 2.8e1, 1.0e4", "PBEsol": "9.6e-10, 2.5e-5, 2.7e0, 1.6e3", "RPBE": "1.5e-6, 8.9e-3, 1.8e2, 4.3e4", "fastest_over_slowest": "1.6e3, 3.6e2, 66, 26"}}, "routes_in_r²SCAN+rVV10": {"barrier for hopping, in the easiest direction": "Routes of this height span the whole plane. On the corrected potential one of them has 2 moves, of 2.1 and 3.3 Å, and advances by (-1.8, 5.1) Å.", "barrier for exchange with a surface atom": "On the corrected potential the Bi atom that is pushed out ends 4.0 Å from where the adatom was."}, "sites_and_saddles_in_r²SCAN+rVV10": {"lowest site": {"place": "a threefold site", "nearest_neighbours_A": "1 Mo at 2.57, 2 Mo at 2.58, 1 Bi at 2.87", "height_over_the_clean_slab's_outermost_atom_A": 0.93, "most_displaced_atom_of_the_slab": "Bi, by 0.18 Å", "adatom's_Bader_charge_e": -0.27, "adatom's_Hirshfeld_moment_muB": 0.0, "change_in_the_work_function_eV": -0.12, "atoms_around_the_adatom_A": "Cu 0.00 0.00 0.00; Mo 1.41 -1.00 -1.90; Mo 0.48 1.70 -1.88; Mo -1.44 -1.02 -1.88; Bi -2.26 1.60 -0.75; Bi -0.40 -3.56 -1.01; Bi 3.23 1.56 -1.01; Mo -0.50 0.35 -3.99"}, "saddle of the hop": {"energy_over_the_lowest_site_eV": 0.773, "place": "the site atop an atom", "nearest_neighbours_A": "1 Mo at 2.40", "height_over_the_clean_slab's_outermost_atom_A": 1.39, "most_displaced_atom_of_the_slab": "Bi, by 0.06 Å", "adatom's_Bader_charge_e": -0.09, "adatom's_Hirshfeld_moment_muB": 0.0, "change_in_the_work_function_eV": -0.22, "adatom's_rough_share_of_the_motion_along_the_path": 0.98, "atoms_around_the_adatom_A": "Cu 0.00 0.00 0.00; Mo -0.01 0.00 -2.40; Bi 2.70 0.02 -1.33; Bi -2.73 -0.02 -1.33; Mo 0.89 -2.55 -2.36; Mo -0.91 2.55 -2.36; Mo 1.82 2.57 -2.37; Mo -1.84 -2.57 -2.37"}, "saddle of the exchange": {"energy_over_the_lowest_site_eV": 1.194, "nearest_neighbours_A": "2 Mo at 2.48, 1 Bi at 2.57", "height_over_the_clean_slab's_outermost_atom_A": 0.45, "most_displaced_atom_of_the_slab": "Bi, by 1.72 Å, with its neighbours 1 Cu at 2.57, 2 Mo at 2.80 Å", "adatom's_Bader_charge_e": -0.24, "adatom's_Hirshfeld_moment_muB": 0.0, "change_in_the_work_function_eV": 0.11, "adatom's_rough_share_of_the_motion_along_the_path": 0.75, "atoms_around_the_adatom_A": "Cu 0.00 0.00 0.00; Mo -1.85 -0.77 -1.47; Mo 0.11 2.00 -1.47; Bi 2.03 -1.43 0.66; Mo -2.65 1.87 -1.41; Mo 2.73 1.84 -1.42; Mo -0.83 -3.19 -1.42; Mo -0.82 0.58 -3.52; Mo 0.05 -1.96 -3.50; Mo 1.86 0.61 -3.50; Mo 1.81 -3.28 -1.42; Mo 3.70 -0.61 -1.42"}, "end of the exchange": {"nearest_neighbours_A": "1 Bi at 2.57, 2 Mo at 2.59, 1 Mo at 2.68, 1 Mo at 2.69, 2 Mo at 2.82, 1 Mo at 2.87, 1 Mo at 3.00, 2 Mo at 3.07", "height_over_the_clean_slab's_outermost_atom_A": -1.07, "most_displaced_atom_of_the_slab": "Bi, by 1.65 Å, with its neighbours 1 Cu at 2.57, 2 Mo at 2.86 Å", "adatom's_Bader_charge_e": -0.48, "adatom's_Hirshfeld_moment_muB": 0.0, "change_in_the_work_function_eV": 0.04, "atoms_around_the_adatom_A": "Cu 0.00 0.00 0.00; Bi 1.02 -0.72 2.24; Mo -0.84 -1.38 -2.03; Mo 1.02 1.25 -2.03; Mo -0.82 2.55 0.07; Mo -2.68 -0.08 0.07; Mo 2.81 0.00 0.13; Mo 0.94 -2.65 0.13; Mo -1.69 1.19 -1.98; Mo 1.84 -1.30 -1.98; Mo -1.69 -2.56 0.10; Mo 1.85 2.45 0.10"}, "other site 1": {"energy_over_the_lowest_site_eV": 0.325, "nearest_neighbours_A": "1 Mo at 2.44, 1 Bi at 2.55, 2 Mo at 2.70", "height_over_the_clean_slab's_outermost_atom_A": 0.81, "most_displaced_atom_of_the_slab": "Bi, by 0.98 Å, with its neighbours 1 Cu at 2.55, 2 Mo at 2.85, 1 Mo at 2.95, 2 Mo at 3.29 Å", "adatom's_Bader_charge_e": -0.3, "adatom's_Hirshfeld_moment_muB": 0.0, "change_in_the_work_function_eV": -0.04, "atoms_around_the_adatom_A": "Cu 0.00 0.00 0.00; Mo -0.95 -1.34 -1.81; Bi 1.46 2.08 -0.17; Mo 1.91 -0.78 -1.74; Mo -1.37 1.54 -1.74; Mo 0.10 0.15 -3.88; Mo -0.03 -3.76 -1.78; Mo -3.54 -1.28 -1.78"}}, "clean_surface": {"work_function_eV": {"r²SCAN+rVV10": 4.2, "PBEsol": 4.16, "RPBE": 3.94}}, "free_atom": {"moment_muB": {"r²SCAN+rVV10": 1.0, "PBEsol": 1.0, "RPBE": 1.0}}, "run_times": ["r²SCAN+rVV10 relaxation of a bulk metal in the DFT code (1 atoms): 9 s on 8 vCPUs (AMD EPYC).", "r²SCAN+rVV10 relaxation of a clean slab (64 atoms): 421 s on 16 vCPUs (AMD EPYC).", "search for sites and paths on the learned potential PET-MAD-S v1.6.0 (65 atoms): 248 s on 8 vCPUs (AMD EPYC).", "r²SCAN+rVV10 single points that steer the search in the DFT code, 3 runs (65 atoms): 175 to 576 s each on 16 vCPUs (AMD EPYC, Intel Xeon).", "search for sites and paths on the learned potential PET-MAD-S v1.6.0, corrected to the DFT points so far, 2 runs (65 atoms): 473 to 476 s each on 8 vCPUs (AMD EPYC).", "r²SCAN+rVV10 points that settle a minimum, and its search for lower states, in the DFT code, 3 runs (65 atoms): 663 to 1,243 s each on 16 vCPUs (AMD EPYC, Intel Xeon).", "r²SCAN+rVV10 points that settle a saddle, and its search for lower states, in the DFT code, 2 runs (65 atoms): 1,666 to 2,557 s each on 16 vCPUs (Intel Xeon).", "r²SCAN+rVV10 single point of a clean slab, with the search for lower states, in the DFT code (64 atoms): 525 s on 16 vCPUs (AMD EPYC).", "r²SCAN+rVV10 states of a free atom in the DFT code (1 atoms): 31 s on 8 vCPUs (AMD EPYC).", "r²SCAN+rVV10 single points for the adatom's vibrations in the DFT code, 2 runs (65 atoms): 317 to 448 s each on 16 vCPUs (AMD EPYC, Intel Xeon).", "PBEsol relaxation of a bulk metal in the DFT code (1 atoms): 7 s on 8 vCPUs (AMD EPYC).", "PBEsol relaxation of a clean slab, 2 runs (64 atoms): 39 to 315 s each on 16 vCPUs (AMD EPYC).", "PBEsol single point of a clean slab, with the search for lower states, in the DFT code (64 atoms): 438 s on 16 vCPUs (Intel Xeon).", "PBEsol states of a free atom in the DFT code (1 atoms): 11 s on 8 vCPUs (AMD EPYC).", "PBEsol points that settle a minimum, and its search for lower states, in the DFT code (65 atoms): 448 s on 16 vCPUs (AMD EPYC 9755).", "PBEsol points that settle a saddle, and its search for lower states, in the DFT code, 2 runs (65 atoms): 358 to 822 s each on 16 vCPUs (Intel Xeon).", "RPBE relaxation of a bulk metal in the DFT code (1 atoms): 7 s on 8 vCPUs (AMD EPYC).", "RPBE relaxation of a clean slab, 2 runs (64 atoms): 39 to 368 s each on 16 vCPUs (AMD EPYC, Intel Xeon).", "RPBE single point of a clean slab, with the search for lower states, in the DFT code (64 atoms): 278 s on 16 vCPUs (AMD EPYC).", "RPBE states of a free atom in the DFT code (1 atoms): 11 s on 8 vCPUs (AMD EPYC).", "RPBE points that settle a minimum, and its search for lower states, in the DFT code (65 atoms): 375 s on 16 vCPUs (Intel Xeon).", "RPBE points that settle a saddle, and its search for lower states, in the DFT code, 2 runs (65 atoms): 264 to 390 s each on 16 vCPUs (AMD EPYC, Intel Xeon)."]}